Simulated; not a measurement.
{"formula": "SrU(BO3)2", "space_group": "R-3", "property": "magnetic ground state among collinear orders", "method": {"name": "r²SCAN+U (U = 1 eV on uranium)", "program": "dft", "known_error": "On oxides and halides of Ce and uranium we have tested it on only two measured magnets, which are too few to give its error."}, "notes": ["The moments are spins alone, and a site's is that within a sphere whose radius is about 0.4 of its atom's shortest bond.", "The values with spin–orbit coupling rest on a further run, with no atom moved and the spins started along c. All the others leave it out. A small change in an actinide's spin doesn't show that the coupling matters little.", "The moments on uranium are the spins alone, without the orbital moment, which opposes the spin and is usually as large or larger. The real moments on uranium, and their order, may be quite different, or they may vanish.", "In our tests on UO₂, CeO₂ and CeF₃, the gap in r²SCAN+U was about 1 to 3 eV too narrow (against the measured gaps in Chen and Kaltsoyannis, J. Phys. Chem. C 126, 11426, 2022; Lukens et al., Chemical Science, 2023; and Itoh et al., Journal of Luminescence, 2009).", "With spin–orbit coupling a gap in r²SCAN+U is usually too narrow, so it needn't be nearer the real one than the gap without."], "caution": "Some of these results are doubtful; see the notes after them.", "structure": {"cell": {"a": 5.129, "c": 17.734}, "sites": [["Sr", "3a", 0, 0, 0], ["U", "3b", 0, 0, 0.5], ["B", "6c", 0, 0, 0.2449], ["O", "18f", 0.0304, 0.2825, 0.245]], "relaxed_in": "r²SCAN+U (U = 1 eV on uranium)", "starting_structure": "a calculated one from the Alexandria database"}, "values": {"magnetic_order": "ferromagnetic", "kind_of_order_is_decided_in_this_method": false, "net_moment_μB_per_formula_unit": 2.0, "magnetisation_T": 0.17, "site_moments_μB": {"U": 1.71}, "with_spin_orbit": {"sizes_of_spin_moments_μB": {"U": 1.62}, "net_spin_moment_μB_per_formula_unit": 1.91}, "without_it_on_the_same_k_points": {"sizes_of_spin_moments_μB": {"U": 1.71}, "net_spin_moment_μB_per_formula_unit": 2.0}, "list_of_orders": [{"order": "spins opposed in none of the U–U pairs at 5.13 Å and all at 6.61 Å", "energy_meV_per_magnetic_atom": 0.0}, {"order": "parallel spins", "energy_meV_per_magnetic_atom": 0}, {"order": "spins opposed in 2/3 of the U–U pairs at 5.13 Å and 1/3 at 6.61 Å", "energy_meV_per_magnetic_atom": 0.2}, {"order": "spins opposed in 2/3 of the U–U pairs at 5.13 Å and 2/3 at 6.61 Å", "energy_meV_per_magnetic_atom": 0.2}]}, "ground_state": {"method": "r²SCAN+U", "program": "dft", "energy_above_hull_meV_per_atom": 42}, "notes_on_the_results": {"notes": ["By their coarse meshes of k-points, the list's energies can be several meV off.", "The lowest orders that were compared lie within 1 meV per magnetic atom of each other, so in this method the crystal would order only below about 10 K, if at all, unless other pairs of spins couple more strongly.", "The magnetic order is undecided, since the lowest states are too close to rank with confidence. One of them has opposed spins and no net moment, and the values are for another.", "This is the lowest state found from five collinear starts. The list's distances and energies, per U, are from rougher runs with fewer k-points, on the structure relaxed from parallel spins. With the full k-points, and relaxed only where that promised a gain, the best other state lies within 0.1 meV per U of it. In the rougher runs, an opposed order at +0.2 meV per U has a gap in r²SCAN+U that is 0.06 eV wider than parallel spins'. The list leaves out the state without moments, which lies at +1015.", "The electrons with a U may settle in several states, and this is the lowest that a search found in this cell."]}}